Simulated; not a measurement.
{"material": "amorphous In₈₄Sn₁₆ oxide", "family": "amorphous oxide semiconductors", "design": {"base": "In", "second": "Sn", "second_percent": 16, "third": null, "third_percent": 0, "fourth": null, "fourth_percent": 0}, "nominal_atomic_percent": {"In": 32.56, "O": 61.24, "Sn": 6.2}, "method": "One cell of this glass, which learned potentials quenched from the melt and DFT then relaxed. One cell's values scatter about the glass's. Springs kept the hot anions from pairing. So fast a quench leaves more disorder than a real glass has, and the composition may really crystallise or unmix. VASP then calculated the cells in r²SCAN+rVV10 at one k-point, without spin. A cell counts as relaxed if no force is over 0.15 eV/Å. A learned potential proposes how the ions follow a strain or a field, and directions in which it slides are pinned. That can leave one cell's modulus a fifth too high. The moduli are Voigt's averages, an upper bound. Neighbours are counted within 1.32 times the cation's usual distance to its three nearest anions, and their means are over the cations. The mean bond length averages each kind of bond's median. The formation energy is from the elements' crystals and molecules, whose runs had their own cutoff and k-meshes, with no correction. The electrons' responses are plain r²SCAN's. The spectrum is of independent electrons on a finer mesh, with the empty bands raised by HSE06's shift. Tauc's line is fitted where α is 30,000 to 200,000 per cm, and no gap is given where it ends well below the cells' lowest transitions. The index is at 633 nm, from ε∞ in a finite field, with that spectrum's dispersion.", "check_against_measurements": {"summary": "Against measurements on dense films and bulk glasses of oxides and oxynitrides, this method's mean error, and its root-mean-square error in a change, were: density 1% low and 5% (45 cases); Young's modulus 18% low and 21% (29 cases); index 1% high and 3% (34 cases); dielectric constant κ 3% low and 37% (76 cases); Tauc gap 13% low and 23% (31 cases, and 1 with no value). Over amorphous materials of all sorts, they were 1% high and 2% for 50 bond lengths, and 1% high and 13% for 53 coordination numbers. No formation energy or thermal conductivity was compared.", "properties": {"density": {"bar": "met", "least_change_taken_as_resolved": "12%"}, "Young's modulus": {"bar": "missed, with an error in a change of 21% (23% among films), against a bar of 11% and 64% for predicting no change", "least_change_taken_as_resolved": "26%"}, "refractive index": {"bar": "missed, with an error in a change of 4.1% among films, against a bar of 3.5% and 19% for predicting no change", "least_change_taken_as_resolved": "7%"}, "dielectric constant κ": {"bar": "missed, with an error in a change of 37% (45% among films), against a bar of 15% and 90% for predicting no change", "least_change_taken_as_resolved": "57%"}, "mean bond length": {"bar": "missed, with an error in a change of 2.7% among films, against a bar of 2% and 22% for predicting no change", "least_change_taken_as_resolved": "4%"}, "mean coordination number": {"bar": "missed, with an error in a change of 13% (15% among films), against a bar of 10% and 69% for predicting no change", "least_change_taken_as_resolved": "17%"}}}, "atoms_in_the_cell": {"In": 32, "O": 60, "Sn": 6}, "density_g_per_cm3": 6.696, "youngs_modulus_gpa": 102.892, "mean_coordination": 5.684, "mean_bond_length_angstrom": 2.144, "formation_energy_ev_per_atom": -1.778, "bulk_modulus_gpa": 103.512, "shear_modulus_gpa": 38.556, "failures": [], "structure_from_the_learned_potential": {"cubic_cell_side_angstrom": 11.001, "positions_angstrom": {"In": [[1.962, 4.968, 6.154], [1.455, 5.375, 9.388], [10.651, 2.598, 3.649], [0.13, 10.462, 1.891], [5.521, 8.347, 6.248], [3.752, 10.455, 0.604], [7.752, 4.899, 10.164], [2.577, 2.394, 8.195], [10.826, 8.101, 6.903], [4.51, 6.668, 0.501], [7.784, 6.288, 7.343], [1.954, 7.624, 4.32], [5.076, 8.789, 3.08], [5.033, 10.858, 8.933], [6.77, 8.072, 9.74], [2.438, 1.315, 3.134], [9.826, 3.201, 7.481], [10.075, 8.069, 10.016], [0.998, 10.71, 9.392], [10.902, 0.361, 5.922], [7.525, 6.44, 2.165], [2.969, 4.535, 2.83], [8.102, 2.586, 1.014], [3.017, 7.985, 8.83], [4.695, 5.204, 8.163], [10.972, 2.515, 10.617], [10.667, 5.105, 1.558], [2.993, 10.439, 6.153], [5.611, 1.529, 3.236], [7.611, 0.136, 6.19], [7.263, 10.456, 1.098], [4.755, 2.301, 5.907]], "O": [[5.167, 10.684, 2.216], [8.583, 4.811, 1.146], [5.325, 6.619, 2.855], [8.384, 9.339, 10.398], [0.484, 0.622, 3.781], [1.491, 0.553, 7.253], [3.733, 0.819, 4.681], [9.044, 7.518, 5.949], [10.499, 2.411, 5.667], [1.729, 3.201, 3.736], [1.6, 6.142, 2.469], [4.853, 7.014, 9.383], [3.599, 3.738, 6.786], [8.589, 6.677, 9.303], [7.433, 1.29, 2.431], [2.003, 0.278, 1.434], [6.717, 9.444, 4.875], [6.401, 3.544, 0.187], [10.315, 0.537, 10.377], [2.47, 6.84, 10.604], [7.076, 8.626, 2.332], [4.465, 1.163, 10.493], [10.177, 2.522, 1.594], [4.163, 9.29, 7.481], [1.261, 9.177, 5.815], [6.961, 10.869, 8.124], [2.817, 6.156, 7.749], [5.634, 9.656, 10.617], [3.628, 3.871, 9.494], [1.098, 8.787, 2.825], [6.615, 6.591, 0.289], [6.693, 4.749, 8.353], [3.986, 4.778, 1.09], [6.519, 1.551, 5.222], [0.586, 7.249, 8.666], [7.458, 5.52, 4.123], [9.232, 1.082, 7.512], [7.659, 0.982, 10.685], [9.073, 4.867, 6.488], [9.163, 10.166, 2.288], [0.951, 3.935, 7.795], [9.363, 3.465, 9.527], [3.861, 8.681, 4.786], [0.536, 6.4, 5.475], [10.302, 9.639, 8.375], [4.005, 2.332, 2.034], [9.271, 7.279, 3.26], [3.277, 5.759, 4.614], [0.616, 9.275, 0.083], [5.634, 6.225, 6.288], [4.955, 3.579, 4.145], [6.967, 8.179, 7.685], [4.133, 1.074, 7.477], [1.677, 1.662, 9.839], [3.592, 8.376, 1.451], [10.203, 4.606, 3.512], [9.268, 10.247, 5.288], [2.928, 9.906, 9.657], [0.901, 4.311, 0.072], [10.683, 6.924, 0.63]], "Sn": [[8.504, 9.055, 3.83], [4.481, 3.034, 0.152], [9.486, 5.898, 4.791], [5.451, 5.456, 4.476], [1.491, 7.728, 1.158], [8.714, 0.048, 9.234]]}}, "structure_relaxed_by_dft": {"cubic_cell_side_angstrom": 10.986, "positions_angstrom": {"In": [[1.961, 4.938, 6.117], [1.478, 5.348, 9.376], [10.638, 2.596, 3.661], [0.118, 10.483, 1.86], [5.501, 8.329, 6.238], [3.733, 10.455, 0.613], [7.739, 4.898, 10.147], [2.577, 2.381, 8.17], [10.805, 8.083, 6.892], [4.504, 6.672, 0.494], [7.762, 6.267, 7.317], [1.939, 7.625, 4.309], [5.059, 8.783, 3.074], [5.024, 10.838, 8.928], [6.759, 8.068, 9.718], [2.438, 1.325, 3.146], [9.816, 3.187, 7.479], [10.061, 8.051, 9.995], [1.001, 10.696, 9.381], [10.909, 0.334, 5.903], [7.517, 6.429, 2.154], [2.946, 4.541, 2.816], [8.102, 2.581, 0.999], [2.994, 7.973, 8.807], [4.683, 5.196, 8.14], [10.963, 2.515, 10.616], [10.649, 5.114, 1.567], [3.0, 10.428, 6.137], [5.602, 1.538, 3.233], [7.611, 0.109, 6.199], [7.246, 10.438, 1.096], [4.797, 2.301, 5.921]], "O": [[5.143, 10.682, 2.228], [8.569, 4.794, 1.15], [5.318, 6.613, 2.841], [8.374, 9.319, 10.39], [0.496, 0.621, 3.778], [1.5, 0.549, 7.248], [3.743, 0.835, 4.685], [9.022, 7.509, 5.938], [10.472, 2.381, 5.67], [1.734, 3.217, 3.789], [1.579, 6.141, 2.468], [4.843, 7.008, 9.357], [3.606, 3.727, 6.767], [8.587, 6.66, 9.273], [7.417, 1.292, 2.413], [1.989, 0.322, 1.42], [6.708, 9.422, 4.869], [6.389, 3.534, 0.175], [10.302, 0.536, 10.392], [2.466, 6.83, 10.59], [7.063, 8.609, 2.328], [4.457, 1.169, 10.476], [10.174, 2.5, 1.607], [4.148, 9.276, 7.471], [1.244, 9.18, 5.801], [6.95, 10.821, 8.126], [2.81, 6.144, 7.713], [5.624, 9.637, 10.623], [3.595, 3.882, 9.483], [1.085, 8.796, 2.817], [6.615, 6.578, 0.277], [6.678, 4.724, 8.336], [3.984, 4.784, 1.092], [6.539, 1.529, 5.214], [0.605, 7.244, 8.652], [7.449, 5.52, 4.121], [9.214, 1.077, 7.52], [7.642, 0.984, 10.665], [9.056, 4.844, 6.475], [9.147, 10.153, 2.283], [0.948, 3.922, 7.776], [9.347, 3.459, 9.528], [3.844, 8.679, 4.78], [0.533, 6.392, 5.467], [10.285, 9.626, 8.364], [3.984, 2.342, 2.029], [9.269, 7.265, 3.251], [3.275, 5.759, 4.596], [0.617, 9.268, 0.073], [5.624, 6.206, 6.274], [4.982, 3.562, 4.146], [6.954, 8.158, 7.662], [4.144, 1.071, 7.467], [1.668, 1.666, 9.816], [3.578, 8.373, 1.456], [10.188, 4.595, 3.513], [9.268, 10.211, 5.286], [2.931, 9.892, 9.648], [0.903, 4.31, 0.089], [10.653, 6.922, 0.633]], "Sn": [[8.495, 9.038, 3.821], [4.467, 3.039, 0.149], [9.475, 5.888, 4.787], [5.442, 5.447, 4.457], [1.484, 7.729, 1.154], [8.706, 0.045, 9.232]]}}, "run_times": ["melt and quench on the learned potential PET-MAD-S 1.6 (with VASP's single points, to correct its pressure), 6 runs (98 atoms): 2,543 to 11,897 s each on 16 vCPUs (AMD EPYC, Intel Xeon).", "r²SCAN+rVV10 relaxation in VASP, 4 runs (98 atoms): 553 to 3,608 s each on 16 vCPUs (AMD EPYC, Intel Xeon).", "r²SCAN response to a field in VASP, 3 runs (98 atoms): 2,432 to 3,132 s each on 16 vCPUs (AMD EPYC).", "r²SCAN+rVV10 force constants in VASP, 3 runs (98 atoms): 931 to 1,290 s each on 16 vCPUs (AMD EPYC, Intel Xeon).", "r²SCAN+rVV10 elastic constants in VASP, 4 runs (98 atoms): 1,261 to 1,799 s each on 16 vCPUs (AMD EPYC, Intel Xeon).", "HSE06 levels in VASP, 3 runs (98 atoms): 256 to 303 s each on 16 vCPUs (AMD EPYC).", "r²SCAN optical spectrum in VASP, 3 runs (98 atoms): 1,039 to 2,052 s each on 16 vCPUs (AMD EPYC, Intel Xeon)."]}